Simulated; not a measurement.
{"formula": "Li2MgSiO4", "space_group": "P2_1/c", "property": "spin–orbit splittings at the band edges", "method": {"name": "r²SCAN with spin–orbit coupling", "program": "dft", "known_error": "In our tests on 11 semiconductors with no atom heavier than tellurium, r²SCAN's split-off energies were typically 5% under the measured ones (in Carrier and Wei, arXiv:cond-mat/0403409), while its gaps are usually too narrow, and its spin splittings have had only one test against measurement (Sakano et al., arXiv:1205.3005)."}, "notes": ["The bands, and so the gap, were made self-consistent with spin–orbit coupling, with no atom moved.", "The crystal has an inversion, which with time reversal keeps every level twofold, so no band's spins are split.", "The remaining notes are on the crystal's structure and ground state.", "The gap in r²SCAN is typically 20 to 30% too narrow, by our tests."], "structure": {"cell": {"a": 4.982, "b": 10.675, "c": 7.974, "beta": 128.15}, "sites": [["Li", "4e", 0.0343, 0.0742, 0.2373], ["Li", "4e", 0.1884, 0.1621, 0.9969], ["Mg", "4e", 0.3089, 0.6652, 0.0005], ["Si", "4e", 0.4357, 0.0866, 0.749], ["O", "4e", 0.1054, 0.0902, 0.7473], ["O", "4e", 0.2455, 0.6605, 0.5391], ["O", "4e", 0.329, 0.1593, 0.5336], ["O", "4e", 0.4566, 0.0579, 0.2489]], "relaxed_in": "r²SCAN", "starting_structure": "a measured one from the Crystallography Open Database"}, "values": {"r²SCAN_gap_without_the_coupling_eV": 5.58, "r²SCAN_gap_with_the_coupling_eV": 5.58, "valence_top_at": "Γ", "conduction_bottom_at": "Γ", "valence_spin_splitting_meV": 0, "valence_spin_splitting_coefficient_α_eV_Å": 0, "conduction_spin_splitting_meV": 0, "conduction_spin_splitting_coefficient_α_eV_Å": 0}, "ground_state": {"method": "r²SCAN", "program": "dft", "energy_above_hull_meV_per_atom": 0, "magnetic_order": "none"}, "notes_on_the_results": {"notes": ["Without the coupling, neither edge is a threefold level that lies clear of the other bands, so no split-off energy is given."]}, "run_times": {"this_property": ["r²SCAN+SOC single point with band energies (32 atoms, 36 k-points, with a search for the band edges over many further k-points): 25 s on 16 vCPUs (AMD EPYC)."]}}